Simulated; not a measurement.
{"formula": "CoFeF5", "space_group": "Immm", "property": "Bader charges", "method": {"name": "r²SCAN+U (U = 2.3 eV on Co and 2.5 eV on Fe), with Bader's analysis of the density", "program": "our DFT code", "known_error": "In our tests on over 100 crystals, our DFT code's and VASP's mean charges of an element differed by 0.01 e in the median, and by about 0.3 e at most, in perchlorates, where our DFT code's match a calculation with all the electrons."}, "notes": ["A Bader charge is not an oxidation state: in a salt it's usually smaller, and in an alloy it also counts how the atoms share the space.", "Our own script averages the atoms' charges, and gives any maximum of the density on a bond between two like atoms of a non-metal or metalloid to those atoms.", "The remaining notes are on the crystal's structure and ground state.", "In our tests on five chlorides and bromides, the gap in r²SCAN with a U was up to 1.5 eV too narrow. We have tested no fluoride, whose gap may be several eV too narrow.", "r²SCAN+U can choose the wrong magnetic order, or give one to a crystal that really has none."], "caution": "The crystal's structure or ground state is in some doubt; see the notes after the results.", "structure": {"cell": {"a": 3.742, "b": 6.35, "c": 7.683}, "sites": [["Co", "2a", 0, 0, 0], ["Fe", "2c", 0.5, 0.5, 0], ["F", "2d", 0.5, 0, 0.5], ["F", "4h", 0, 0.3074, 0.5], ["F", "4i", 0, 0, 0.2495]], "relaxed_in": "r²SCAN+U (U = 2.3 eV on Co and 2.5 eV on Fe)", "starting_structure": "a calculated one from the Alexandria database"}, "values": {"mean_charges_e": {"Co": 1.58, "Fe": 2.17, "F": -0.75}, "mean_basin_volumes_Å3": {"Co": 10.5, "Fe": 7.0, "F": 14.7}}, "ground_state": {"method": "r²SCAN+U", "program": "our DFT code", "energy_above_hull_meV_per_atom": 76, "magnetic_order": "antiferromagnetic"}, "notes_on_the_results": {"notes": ["The remaining notes are on the crystal's structure and ground state.", "In its magnetic order, a distortion strains the crystal by up to 1.5% and shifts atoms by up to 0.06 Å, which is averaged out in the structure that is given."]}, "run_times": {"this_property": ["Our DFT code, r²SCAN+U single point with Bader charges (14 atoms, 243 k-points, spin-polarised): 25 s on 16 vCPUs (AMD EPYC)."]}}